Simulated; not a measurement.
{"formula": "Cm3NbO7", "space_group": "Cmcm", "property": "refractive index and optical absorption", "method": {"name": "r²SCAN by independent particles, moved to HSE06's gap, without excitons, local fields, phonons or spin–orbit coupling", "program": "dft", "known_error": "We have no test on magnets, and in our tests on 54 other crystals with direct gaps over 1.2 eV, it missed the refractive index measured below the gap by 3% on average."}, "notes": ["In a magnet one shift for all transitions is crude, and those within an ion's own shell, which colour many such crystals, are missing. If p, d or f levels of Cm form a band edge, spin–orbit coupling mixes them, which can brighten a weak or forbidden transition, though not one that parity forbids, and can shrink the spread between polarisations. r²SCAN misplaces the f levels of Cm, so the transitions from or to them are unreliable.", "Spin–orbit coupling, which is left out, narrows the band gap by an estimated 0.49 eV, and may move the onsets by as much.", "The onsets share the error of HSE06's gap. We have no test on such magnets, and in our tests on four magnetic dioxides of actinides HSE06 missed the measured gap by 0.3 eV on average.", "The remaining notes are on the crystal's structure and ground state.", "Nearly all the compounds of Cm from which the hull is built are copies of like elements' compounds, so a missing competing phase is likelier than usual.", "The gap in r²SCAN is typically 20 to 30% too narrow, by our tests.", "With spin–orbit coupling a gap in r²SCAN is usually too narrow, so it needn't be nearer the real one than the gap without.", "r²SCAN can choose the wrong magnetic order, or give one to a crystal that really has none."], "caution": "The crystal's structure or ground state is in some doubt; see the notes after the results.", "values": {"refractive_index_at_long_wavelengths": 2.18, "electronic_permittivity": 4.76, "refractive_index_at_589_nm": 2.24, "refractive_index_at_589_nm_by_polarisation": {"along a": 2.26, "along b": 2.27, "along c": 2.2}, "birefringence_at_long_wavelengths": 0.059, "birefringence_at_589_nm": 0.069, "abbe_number": 26, "onset_of_direct_absorption_at_1_per_μm_eV": 3.77, "onset_above_band_gap_eV": 0.06, "onset_of_direct_absorption_at_10_per_μm_eV": 4.33, "direct_absorption_at_589_nm_per_μm": 0, "efficiency_of_an_ideal_solar_cell_0.5_μm_thick_by_direct_absorption_percent": 0.3}, "structure": {"cell": {"a": 7.587, "b": 10.784, "c": 7.67}, "sites": [["Cm", "4a", 0, 0, 0], ["Cm", "8g", 0.2324, 0.2682, 0.25], ["Nb", "4b", 0, 0.5, 0], ["O", "4c", 0, 0.1345, 0.25], ["O", "4c", 0, 0.44, 0.25], ["O", "4c", 0, 0.8701, 0.25], ["O", "16h", 0.1924, 0.3776, 0.5313]], "relaxed_in": "r²SCAN", "starting_structure": "a guess, made by putting other elements into another crystal's structure, with its cell estimated from like compounds, by learned potentials and a fit to DFT's volumes"}, "ground_state": {"method": "r²SCAN", "program": "dft", "energy_above_hull_meV_per_atom": 8, "magnetic_order": "antiferromagnetic"}, "notes_on_the_results": {"notes": ["Every transition is moved up by 1.35 eV, which makes the least direct gap 3.73 eV, as in HSE06. The band gap in HSE06 is 3.71 eV, and without phonons nothing is absorbed between the two.", "The transition across r²SCAN's least direct gap, at Γ, is weak: its Kane energy 2|p|²/m is 0.07 eV, as a mean over polarisations (0.00 along a, 0.00 along b and 0.20 along c). That is summed over the 2 transitions within about 0.03 eV of the lowest. The first transition at that point whose mean Kane energy is 1 eV or more lies 2.06 eV higher.", "Some polarisation reaches 1 per μm at 3.74 eV, and at 3.99 eV all of them do, a spread of 0.25 eV. By axis, it is first reached at 3.96 eV along a, 3.99 eV along b and 3.74 eV along c.", "Up to 11 eV, the mean ε₂, smoothed by 0.1 eV, has peaks of 2.3 at 4.9 eV, 5.5 at 6.6 eV and 5.1 at 7.8 eV.", "The remaining notes are on the crystal's structure and ground state.", "The crystal lies 8 meV per atom above another structure of this formula, one built by analogy with a form of Sm₃NbO₇, in space group Pnma."]}, "run_times": {"this_property": ["HSE06 single point with band energies (22 atoms, 36 k-points, bands at 6 k-points, spin-polarised): 11 min on 16 vCPUs (Intel Xeon).", "r²SCAN single point with independent-particle optics, 2 runs (22 atoms, 128 k-points, spin-polarised): 62 s (1 k-point for the optics, 114 empty bands) and 36 min (149 empty bands, k·p interpolation between the k-points) on 16 vCPUs.", "Together these used 13 vCPU-hours."]}}